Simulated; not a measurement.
{"formula": "Y3CuSiSe7", "space_group": "P6_3", "property": "Raman spectrum", "method": {"name": "harmonic modes at Γ, from force constants, Born charges and Raman tensors by perturbation theory in r²SCAN, with Placzek's formula for a powder's areas at 532 nm and 300 K, off resonance", "program": "The DFT code, with our own scripts for the modes, their symmetries and their areas", "known_error": "In our tests on 40 insulators, half of 110 measured Raman lines were met within 1.4%, and nine in ten within 7%; the line of largest area was the one that is measured strongest in 8 of 10 crystals (whose spectra we took from memory), and no efficiency was set against a measured one."}, "notes": ["Strongest means of largest area. Widths aren't calculated, and a narrow line may stand taller.", "Only a few kinds of bond are examined in naming a mode's motion, so it may also stretch others.", "Polar modes are given at their transverse frequencies, with only the Raman area that is scattered within about 15 cm⁻¹ of those. Their longitudinal and oblique waves scatter at other frequencies, and are left out of the lines, the total and the shares.", "Copper's filled 3d levels lie too high in r²SCAN, which often makes the gap far too narrow, so the electrons' response may be several times too large.", "Stability away from Γ wasn't calculated.", "The remaining notes are on the crystal's structure and ground state.", "r²SCAN puts Cu's and Ag's filled d levels too high, so such a compound's gap is typically 0.6 to 1.1 eV too narrow, and can close."], "caution": "Some of these results are doubtful; see the notes after them.", "structure": {"cell": {"a": 10.311, "c": 6.033}, "sites": [["Y", "6c", 0.1344, 0.3565, 0], ["Cu", "2a", 0, 0, 0.4474], ["Si", "2b", "1/3", "2/3", 0.5906], ["Se", "2b", "1/3", "2/3", 0.2169], ["Se", "6c", 0.1002, 0.26, 0.4642], ["Se", "6c", 0.1013, 0.5784, 0.7429]], "relaxed_in": "r²SCAN", "starting_structure": "a calculated one from the Materials Project"}, "values": {"lines_allowed_by_symmetry": 34, "strongest_line_cm-1": 226, "strongest_line_percent_of_area": 36, "strongest_line_efficiency_1e-9_per_cm_per_sr": 1200, "total_efficiency_1e-9_per_cm_per_sr": 3300, "lines": [{"frequency_cm-1": 45, "symmetry": "A", "area_percent_of_strongest": null, "kinetic_energy_and_motion": "Y 49%, Se 46%"}, {"frequency_cm-1": 68, "symmetry": "A", "area_percent_of_strongest": 15, "kinetic_energy_and_motion": "Cu 65%, Se 22%"}, {"frequency_cm-1": 71, "symmetry": "E2", "area_percent_of_strongest": 1, "kinetic_energy_and_motion": "Se 62%, Y 27%"}, {"frequency_cm-1": 78, "symmetry": "E1", "area_percent_of_strongest": 4, "kinetic_energy_and_motion": "Se 50%, Y 49%"}, {"frequency_cm-1": 82, "symmetry": "E2", "area_percent_of_strongest": 1, "kinetic_energy_and_motion": "Y 44%, Se 39%, Cu 17%"}, {"frequency_cm-1": 91, "symmetry": "E1", "area_percent_of_strongest": 11, "kinetic_energy_and_motion": "Se 65%, Cu 23%"}, {"frequency_cm-1": 94, "symmetry": "E2", "area_percent_of_strongest": "<1", "kinetic_energy_and_motion": "Se 47%, Y 39%"}, {"frequency_cm-1": 102, "symmetry": "A", "area_percent_of_strongest": 18, "kinetic_energy_and_motion": "Se 72%, Cu 18%"}, {"frequency_cm-1": 102, "symmetry": "E1", "area_percent_of_strongest": 4, "kinetic_energy_and_motion": "Se 59%, Y 30%"}, {"frequency_cm-1": 102, "symmetry": "E2", "area_percent_of_strongest": 2, "kinetic_energy_and_motion": "Se 67%, Y 32%"}, {"frequency_cm-1": 108, "symmetry": "E1", "area_percent_of_strongest": 2, "kinetic_energy_and_motion": "Se 65%, Y 31%"}, {"frequency_cm-1": 116, "symmetry": "E2", "area_percent_of_strongest": 2, "kinetic_energy_and_motion": "Se 58%, Y 31%"}, {"frequency_cm-1": 126, "symmetry": "E2", "area_percent_of_strongest": 3, "kinetic_energy_and_motion": "Se 72%, Y 27%"}, {"frequency_cm-1": 129, "symmetry": "E1", "area_percent_of_strongest": 17, "kinetic_energy_and_motion": "Se 64%, Y 33%"}, {"frequency_cm-1": 133, "symmetry": "A", "area_percent_of_strongest": 3, "kinetic_energy_and_motion": "Y 60%, Se 33%"}, {"frequency_cm-1": 136, "symmetry": "E1", "area_percent_of_strongest": 20, "kinetic_energy_and_motion": "Se 64%, Y 33%"}, {"frequency_cm-1": 138, "symmetry": "E2", "area_percent_of_strongest": "<1", "kinetic_energy_and_motion": "Se 85%"}, {"frequency_cm-1": 142, "symmetry": "A", "area_percent_of_strongest": 2, "kinetic_energy_and_motion": "Se 94%"}, {"frequency_cm-1": 154, "symmetry": "E1", "area_percent_of_strongest": 13, "kinetic_energy_and_motion": "Se 61%, Y 37%"}, {"frequency_cm-1": 154, "symmetry": "E2", "area_percent_of_strongest": 3, "kinetic_energy_and_motion": "Se 53%, Y 44%"}, {"frequency_cm-1": 164, "symmetry": "A", "area_percent_of_strongest": "<1", "kinetic_energy_and_motion": "Se 61%, Y 39%"}, {"frequency_cm-1": 167, "symmetry": "E2", "area_percent_of_strongest": 1, "kinetic_energy_and_motion": "Se 80%, Y 16%"}, {"frequency_cm-1": 173, "symmetry": "A", "area_percent_of_strongest": 8, "kinetic_energy_and_motion": "Se 54%, Y 40%"}, {"frequency_cm-1": 176, "symmetry": "E1", "area_percent_of_strongest": "<1", "kinetic_energy_and_motion": "Se 64%, Y 33%"}, {"frequency_cm-1": 182, "symmetry": "A", "area_percent_of_strongest": 13, "kinetic_energy_and_motion": "Se 69%, Y 29%"}, {"frequency_cm-1": 187, "symmetry": "E1", "area_percent_of_strongest": 1, "kinetic_energy_and_motion": "Se 83%, Y 17%"}, {"frequency_cm-1": 191, "symmetry": "E2", "area_percent_of_strongest": 13, "kinetic_energy_and_motion": "Se 74%, Y 25%"}, {"frequency_cm-1": 202, "symmetry": "A", "area_percent_of_strongest": 2, "kinetic_energy_and_motion": "Se 73%, Y 27%"}, {"frequency_cm-1": 226, "symmetry": "A", "area_percent_of_strongest": 100, "kinetic_energy_and_motion": "Se 99%"}, {"frequency_cm-1": 240, "symmetry": "E2", "area_percent_of_strongest": 7, "kinetic_energy_and_motion": "Cu 53%, Se 45%; stretches Cu–Se"}, {"frequency_cm-1": 241, "symmetry": "E1", "area_percent_of_strongest": 2, "kinetic_energy_and_motion": "Cu 52%, Se 47%; stretches Cu–Se"}, {"frequency_cm-1": 402, "symmetry": "E1", "area_percent_of_strongest": "<1", "kinetic_energy_and_motion": "Si 82%, Se 18%; stretches Si–Se"}, {"frequency_cm-1": 414, "symmetry": "E2", "area_percent_of_strongest": 3, "kinetic_energy_and_motion": "Si 81%, Se 18%; stretches Si–Se"}, {"frequency_cm-1": 438, "symmetry": "A", "area_percent_of_strongest": 2, "kinetic_energy_and_motion": "Si 83%, Se 17%; stretches Si–Se"}], "optical_modes_by_where_symmetry_allows_them": {"Raman": "12E2", "Raman and infrared": "11A + 11E1", "neither Raman nor infrared": "12B"}, "mean_electronic_permittivity": 7.97}, "ground_state": {"method": "r²SCAN", "program": "dft", "energy_above_hull_meV_per_atom": 0, "magnetic_order": "none"}, "notes_on_the_results": {"notes": ["Its lines under 50 cm⁻¹ aren't counted among the strongest, in the shares or in the efficiencies. They lie close to the laser's own line, and their areas go nearly as the inverse square of an unsure frequency. As calculated, and in percent of the strongest line above 50 cm⁻¹, the area is 7 at 45 cm⁻¹.", "In the vibration at 226 cm⁻¹, with the largest move of an atom taken as 0.1 Å, the first-order changes of length include +0.10 Å for Si–Se (2.25 to 2.28 Å long) and −0.05 to +0.01 Å for Y–Se (2.87 to 3.35 Å long, and changing most at 3.18).", "For the three strongest lines above 50 cm⁻¹, the sites with at least 15% of the kinetic energy are: Se3 (72%) and Se1 (26%) in the A line at 226 cm⁻¹; Y (33%), Se1 (33%) and Se3 (20%) in the E1 line at 136 cm⁻¹; Se2 (38%), Se3 (25%) and Cu (18%) in the A line at 102 cm⁻¹. An element's sites are numbered in the structure's order.", "With a least direct gap of only 2.11 eV in r²SCAN, the Raman strengths are rough, and in our test a gap of 1.2 eV gave ZnO the wrong strongest line. They grow fast as a gap narrows, so any error in the gap shows in them, and a laser of 2.33 eV that is near the real gap, or above it, gives other strengths, by resonance."]}, "run_times": {"this_property": ["r²SCAN DFPT Γ-point phonons, permittivity and Born charges with their ground state (24 atoms, 45 k-points, further k-points of its own for the field's response): 3.4 min on 16 vCPUs (AMD EPYC).", "r²SCAN DFPT Raman tensors and χ⁽²⁾ with their ground state (24 atoms, 36 k-points, further k-points of its own for the field's response): 8.9 min on 16 vCPUs (Intel Xeon).", "Together these used 3.3 vCPU-hours."]}}